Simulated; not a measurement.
{"formula": "ZnGa2Te2Se2", "space_group": "C2", "property": "piezoelectric response", "method": {"name": "r²SCAN+rVV10, from the Berry phases and stresses of strained cells, the Born charges and the vibrations at Γ, at 0 K, with the response to a field in r²SCAN", "program": "dft", "known_error": "In our tests of r²SCAN on three crystals like wurtzite, d₃₃ was 2 to 20% from the measured one, and a soft crystal's coefficients, or those whose electrons' and atoms' parts largely cancel, can be much further off."}, "notes": ["The coefficients are the independent ones of one domain, in Voigt's notation, with x along a and y in the plane of a and b. e is for a held strain, and d for a free crystal. Both change sign in the inverted crystal.", "The values leave out spin–orbit coupling.", "The remaining notes are on the crystal's structure and ground state.", "The gap in r²SCAN+rVV10 is typically 20 to 30% too narrow, by our tests.", "With spin–orbit coupling a gap in r²SCAN+rVV10 is usually too narrow, so it needn't be nearer the real one than the gap without."], "caution": "Some of these results are doubtful; see the notes after them.", "values": {"largest_longitudinal_e_C_per_m2": 0.12, "largest_longitudinal_d_pC_per_N": 1.9, "largest_shear_d_pC_per_N": 3.7, "size_of_hydrostatic_d_pC_per_N": 0.2, "largest_longitudinal_g_mV_m_per_N": 19.0, "largest_thickness_coupling_k2_percent": 0.2, "largest_shear_thickness_coupling_k2_percent": 0.5, "largest_clamped_film_e31f_C_per_m2": 0.1, "largest_harvesting_figure_GPa": 0.09, "e_C_per_m2": {"e14": 0.03, "e16": -0.11, "e21": -0.06, "e22": -0.02, "e23": 0.08, "e25": 0.02, "e34": 0.0, "e36": 0.03}, "d_pC_per_N": {"d14": 0.9, "d16": -3.4, "d21": -0.4, "d22": -0.9, "d23": 1.6, "d25": 1.1, "d34": -0.1, "d36": 1.0}, "elastic_constants_GPa": {"C11": 95.1, "C12": 32.7, "C13": 12.2, "C22": 61.2, "C23": 32.2, "C33": 70.7, "C44": 35.0, "C55": 16.5, "C66": 32.8, "C15": -1.6, "C25": -0.1, "C35": -0.1, "C46": 0.1}}, "structure": {"cell": {"a": 8.067, "b": 11.244, "c": 5.777, "beta": 133.87}, "sites": [["Zn", "2a", 0, 0, 0], ["Ga", "2a", 0, 0.5021, 0], ["Ga", "2b", 0, 0.266, 0.5], ["Te", "4c", 0.2274, 0.6418, 0.4989], ["Se", "4c", 0.2484, 0.375, 0.0052]], "relaxed_in": "r²SCAN+rVV10", "starting_structure": "a calculated one, made by putting other elements into a structure from the Materials Project or the Crystallography Open Database and relaxing it with the learned potential PET-OMat"}, "ground_state": {"method": "r²SCAN+rVV10", "program": "dft", "energy_above_hull_meV_per_atom": 20, "magnetic_order": "none"}, "notes_on_the_results": {"notes": ["The longitudinal e is largest in size along (x, y, z) = (−0.78, 0.60, 0.18), at −0.12 C/m². Of that, +0.54 comes from the electrons with the atoms held, and −0.66 from the atoms' shifts.", "A plate's most nearly longitudinal thickness vibration has a coupling k² of up to 0.2%, with the plate's normal along (x, y, z) = (−0.75, 0.62, 0.23). Along it, the static permittivity with the cell held is 11.0, and the stiffness against stretching is 89 GPa. A shear thickness vibration's k² is up to 0.5%, with the normal along (x, y, z) = (−0.97, 0.00, 0.25). Its motion is along (x, y, z) = (0.00, 1.00, 0.00), with an e of 0.12 C/m² in size and a stiffness at zero field of 32.9 GPa. The static permittivity along that normal is 11.1.", "In a film that its substrate holds in the plane, the transverse coefficient e₃₁,f, which is the charge on its faces for a stretch in the plane, is up to 0.10 C/m² in size, with the film's normal along (x, y, z) = (−0.76, 0.62, 0.19). With that normal, e₃₁,f is +0.10 C/m² for a stretch along (x, y, z) = (0.48, 0.74, −0.48), against +0.08 for one across that. Of the +0.10, −0.37 comes from the electrons with the atoms held, and +0.47 from the atoms' shifts. The harvesting figure e₃₁,f²/ε is up to 0.09 GPa, with the normal along (x, y, z) = (−0.76, 0.62, 0.19), where the film's relative permittivity is 11.0.", "In size, the largest longitudinal d is 1.9 pC/N, along (x, y, z) = (−0.73, 0.65, 0.19). The largest voltage coefficient g of a plate with electrodes on its faces, which is d over the free crystal's permittivity, both along its normal, is 19.0 mV m/N, along (x, y, z) = (−0.73, 0.66, 0.19). The largest shear coefficient of any cut is 3.7 pC/N in size, with the field along (x, y, z) = (−0.97, 0.00, 0.26), and the shear in a plane that contains the field. The hydrostatic coefficient, which is the polarisation that an equal pressure on all sides gives, is 0.2 pC/N in size. For a field along the polar axis, in whichever sense gives the larger result, the least of the three principal strain coefficients is −0.9 pC/N.", "The electrons' and the atoms' parts largely cancel, so e and the figures that follow from it are rough."]}, "run_times": {"this_property": ["r²SCAN+rVV10 finite-difference Γ-point phonons with their ground state (7 atoms, 128 k-points): 2.4 min on 16 vCPUs (Intel Xeon).", "r²SCAN DFPT permittivity and Born charges with their ground state (7 atoms, 128 k-points, 432-point k-mesh for the density and further k-points of its own for the field's response): 2.5 min on 16 vCPUs (Intel Xeon).", "r²SCAN+rVV10 single point with Berry-phase polarisation, 5 runs (7 atoms, 6×6×6 k-mesh): 23 to 59 s each on 4 vCPUs, summing to 3.2 min.", "r²SCAN+rVV10 single point with Berry-phase polarisation, 4 runs (7 atoms, 6×6×6 k-mesh): 22 to 27 s each on 16 vCPUs (Intel Xeon), summing to 98 s.", "Together these used 2.0 vCPU-hours."]}}